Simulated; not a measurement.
{"formula": "Rb2Cu3AcF12", "space_group": "R-3m", "property": "electric field gradients and quadrupole couplings", "method": {"name": "r²SCAN", "program": "dft", "known_error": "These runs use the DFT code's usual PAW data, as the ground state did."}, "notes": ["The gradients are for atoms at rest. Vzz is the tensor's principal value of largest size. A coupling is the size of eQVzz/h, for the isotope's tabulated quadrupole moment Q (Stone, IAEA, INDC(NDS)-0833, 2021). A site's number counts its element's sites in the structure's order.", "We haven't compared a gradient at Ac with measurement, so the known error doesn't cover it.", "The gradients are those of the magnetic state, whose order, uneven filling of the orbitals or slight distortion can give a site a gradient or an asymmetry that the structure's symmetry forbids. Where it makes a site's atoms differ, the largest is given. An NQR line leaves out the hyperfine field of that order, which would split it.", "The values leave out spin–orbit coupling.", "The remaining notes are on the crystal's structure and ground state.", "Without a U, r²SCAN can turn an insulating oxide or halide with moments into a metal.", "r²SCAN can give a metal moments that are too large, or that the real one lacks, and can choose the wrong order."], "caution": "Some of these results are doubtful; see the notes after them.", "structure": {"cell": {"a": 7.595, "c": 16.296}, "sites": [["Rb", "6c", 0, 0, 0.3939], ["Cu", "9d", 0.5, 0, 0.5], ["Ac", "3a", 0, 0, 0], ["F", "18h", 0.1219, 0.8781, 0.1428], ["F", "18h", 0.1496, 0.8504, 0.7191]], "relaxed_in": "r²SCAN", "starting_structure": "a calculated one from the Alexandria database"}, "values": {"sites": {"Rb": {"Vzz_1e21_V_per_m2": 0.03}, "Cu": {"Vzz_1e21_V_per_m2": 14.1, "asymmetry": 0.05, "Vzz_axis": "towards a neighbouring F", "isotope": "63Cu", "quadrupole_coupling_size_MHz": 74.8, "highest_NQR_line_MHz": 37.4}, "Ac": {"Vzz_1e21_V_per_m2": 27.5, "asymmetry": 0.0}, "F1": {"Vzz_1e21_V_per_m2": 10.2, "asymmetry": 0.08}, "F2": {"Vzz_1e21_V_per_m2": 9.89, "asymmetry": 0.3}}}, "ground_state": {"method": "r²SCAN", "program": "dft", "energy_above_hull_meV_per_atom": 25, "magnetic_order": "ferromagnetic", "kind_of_order_is_decided_in_this_method": false}, "notes_on_the_results": {"notes": ["Among the atoms of Cu, Vzz lies along 3 different directions.", "By Löwdin's projections in the DFT code, Cu's d orbitals hold 9.03 electrons, and dxy + dx²−y² − (dxz + dyz)/2 − dz² is +0.44, with z along the axis of Vzz. These counts move charge from anions to cations, so they compare only between sites with like neighbours, and to about 0.03 electron. A positive imbalance makes Vzz more positive, but uneven p orbitals, which aren't counted, often outweigh it.", "At Rb, Ac, F1 and F2, a coarser mesh of k-points may change the gradient by up to a quarter, or by 0.04 × 10²¹ V/m² where it is small.", "At Rb the asymmetry comes out as 0.00, and 87Rb's coupling and highest NQR line as 0.081 and 0.041 MHz. Only Vzz is given as a value, and it shows only that the gradient is near zero, since in a metal so small a one may be mostly the k-mesh's noise.", "The remaining notes are on the crystal's structure and ground state.", "The magnetic order is undecided, since the lowest states are too close to rank with confidence."]}, "run_times": {"this_property": ["r²SCAN single point with electric field gradients (18 atoms, 9×9×9 k-mesh, spin-polarised): 67 s on 16 vCPUs (Intel Xeon).", "r²SCAN single point with electric field gradients on a coarser k-mesh as a check (18 atoms, 7×7×7 k-mesh, spin-polarised): 76 s on 4 vCPUs (Intel Xeon).", "r²SCAN single point (18 atoms, 400 k-points, spin-polarised): 71 s on 16 vCPUs (Intel Xeon).", "Together these used 42 vCPU-minutes."]}}